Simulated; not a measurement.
{"fragment": "RuOF", "formula": "RuOF", "covered_by": "B*, 24 in the cell, or 23.6 a nm²", "face": "Ru(0001)", "about": "Part of a network of reactions for the thermal atomic layer deposition of Ru on itself. The slab was cut from the crystal at rev-vdW-DF2's lattice (a = 2.711, c = 4.276 Å), and is 6.4 Å thick, with its lowest 50% of atoms held. In rev-vdW-DF2's tests of this slab with Cl, CO and an adatom, a finer k-mesh than the energies' moved an energy of adsorption by up to 0.01 eV (0.5%), a wider cell (where the site was the same) by 0.01 eV (0.6%), and more held layers by 0.07 eV (3.3%), where the percentages are of those energies' mean size.", "method": "Plane-wave PAW DFT in our DFT code. rev-vdW-DF2 made the structures and vibrations, from starts that learned potentials proposed, and r²SCAN+rVV10, optB88-vdW and RPBE are single points on those structures. optB88-vdW is close kin to rev-vdW-DF2, so their agreement shows little. RPBE has no dispersion, so it binds large fragments too weakly, to the slab and to each other. A star marks what is adsorbed. Energies are electronic, with no zero-point energy unless they say so. PET-MAD ran with D3 dispersion. The slab is Ru64, with its lowest 32 atoms held, in a cell of 1.02 nm² by 25 Å, with a dipole correction. Its k-mesh is 2×2 shifted for structures and 3×3 shifted for energies, which are extrapolated from a Gaussian smearing of 0.2 eV. Each energy had a search for lower electronic states. rev-vdW-DF2's also tested for a magnet, and the other methods have spin only where it found one. In a bond or a structure the slab's atoms are marked (s) and the layer's (l), and z is from the slab's highest atom under the layer alone. Atoms count as bonded within 1.22 times the sum of their covalent radii plus 0.1 Å, and hollows of different stacking aren't told apart. Wavenumbers are with the slab held still, so by the reduced mass the stretch of a bond to one of its atoms is too low, by up to about half where that atom is much the lighter. The layer is held still too, so the stretch of a heavy atom's bond to one of its light atoms can be several times too low. The layer serves as the surface. Its atoms stay near their places in the lowest arrangement found in which all touch the slab, and none of the slab's moves by over about 1.8 Å. Each energy is taken against that layer alone. Whatever the equation names is added to the whole layer. Whether such a layer would form, or last at a process's temperature, isn't tested here.", "the_layer_alone_in_rev-vdW-DF2": {"copies_by_their_bonds": {"B to 3 Ru": 14, "B to 2 Ru": 7, "B to 1 Ru": 3}, "contacts_of_bonding_length_between_copies": {"B–B": 40}}, "known_errors": ["Against 9 binding energies of H, O and small molecules on Ru, Rh and Ir, derived from measurements, the mean absolute error was 0.33 eV (29% of the mean size) in rev-vdW-DF2, 0.49 (43%) in r²SCAN+rVV10, 0.33 (29%) in optB88-vdW and 0.29 (25%) in RPBE. In rev-vdW-DF2, all of them were too strong. RPBE's error is mostly that of NH₃ and two alkanes, which it binds too weakly or not at all. In rev-vdW-DF2, 7 differences between them of over 0.2 eV (0.61 on average) were 25% off, and 100% had the right sign. So rev-vdW-DF2 missed our pass mark (0.2 eV and 25%, with differences under 50% off and 85% right in sign). Trends between faces are barely tested. No measured case had a halogen, a precursor or a large ligand, or was on Mo or a compound.", "In all 26 whole reactions that were checked against tabulated enthalpies (of metal halides, carbonyls and RuO₄), all four methods put the way from the gaseous precursor to the film too far uphill, by a mean 1.6 to 1.9 eV a molecule (47% to 57% of the mean size). Their spread doesn't show this error, and how it's shared among the steps is unknown.", "That check is of clean faces. Among spectators only two values were checked, water's binding among O on Ru and CO's barrier to burning among O on Rh (with 0.44 of a layer, against the measured 0.5), and the mean absolute error was 0.18 eV (20% of the mean size) in rev-vdW-DF2, 0.33 (37%) in r²SCAN+rVV10, 0.18 (21%) in optB88-vdW and 0.27 (30%) in RPBE. These are too few for a pass.", "A lower arrangement may exist. A fragment that is no step's reactant has seldom had such a start.", "Of 161 random states and tops on covered faces, a search twice as long from another seed found one lower by over 0.1 eV for 29 (18%), by 1.12 eV at most, and only a higher one for 25. It found one for 1 of the 2 that had none.", "In 14 random cases with no spin in the narrower cells, VASP's r²SCAN+rVV10 gave the saddles' heights over their two ends within 0.008 eV of this program's on average (1.0% of their mean size), and 0.04 eV at worst."], "search": "The learned potential PET-MAD relaxed 112 starts, and then 64 changes to the lowest. Another learned potential relaxed the lowest again, with more starts. DFT relaxed 3 of the proposed structures.", "reaction": "RuOF(g) → RuOF*", "its_energy_eV": {"covered": {"rev-vdW-DF2": -6.67, "r²SCAN+rVV10": -7.07, "optB88-vdW": -6.43, "RPBE": -5.36, "range": "1.71 eV, 27% of their mean size (0.64 eV without RPBE)", "signs": "agree"}, "clean": {"rev-vdW-DF2": -4.97, "r²SCAN+rVV10": -5.29, "optB88-vdW": -4.9, "RPBE": -3.94}}, "rise_from_the_clean_face_eV": {"rev-vdW-DF2": -1.7, "r²SCAN+rVV10": -1.78, "optB88-vdW": -1.53, "RPBE": -1.42, "range": "0.36 eV, 22% of their mean size (0.25 eV without RPBE)", "signs": "agree"}, "in_rev-vdW-DF2": {"bonded": "Ru to 6 B and 3 Ru; F to 1 B; O to 2 B", "bonded_on_the_clean_face": "Ru to 3 Ru; O to 1 Ru", "bonds_to_the_slab_Å": {"Ru1–B(l)": [1.99, 2.15, 2.16, 2.31, 2.63, 2.66], "Ru1–Ru(s)": [2.63, 3.08, 3.11], "F2–B(l)": [1.43], "O3–B(l)": [1.44, 1.44]}, "own_bonds_Å": {"Ru1–F2": 2.33, "Ru1–O3": 2.23}, "bader_charge_e": -2.07, "bader_charges_e": {"Ru1": 0.29, "F2": -0.83, "O3": -1.54}, "work_function_eV": {"the_layer_alone": 5.31, "with_it": 5.13}, "structure_Å": "Ru1 0.00 0.00 2.10; F2 -2.14 -0.66 2.72; O3 -0.45 2.13 2.57; Ru(s) -0.83 -1.79 -0.27; Ru(s) -2.18 0.55 -0.05; Ru(s) 0.53 0.44 -0.44; B(l) 1.72 1.07 1.38; B(l) -1.55 2.11 1.62; B(l) 0.30 2.16 1.34; B(l) 1.79 -0.74 1.66; B(l) -2.22 -1.23 1.42; B(l) 0.43 -2.02 1.48"}, "notes": ["Each method takes the free molecule at its own lowest spin, with 1 unpaired electron in rev-vdW-DF2, but 3 in r²SCAN+rVV10. On the surface they all began from rev-vdW-DF2's spin, so one that favours another may bind it too weakly, by up to several tenths of an eV."], "doubts": ["Some of these results are doubtful; see the notes after them."], "notes_on_the_results": {"doubts": ["RuOF* has a pose 0.21 eV lower in rev-vdW-DF2 that counts as broken, though its Ru–O distance is only 2.69 Å, so its energy depends on where a bond is taken to end.", "In rev-vdW-DF2 1 of 3 starts of RuOF* didn't stay as they were. The lowest of those became RuF* + O*, 0.21 eV below the given state, which may be short-lived."]}, "run_times": ["a search for a fragment's layers with the learned potential PET-MAD (88 atoms): 1,464 s on 16 vCPUs (AMD EPYC).", "anneals by molecular dynamics, and relaxations with a learned potential, and not DFT (88 atoms): 87 s on one shared H100.", "relaxations with a learned potential, and not DFT, 2 runs (88 to 91 atoms): 2 to 16 s each on one shared H100.", "rev-vdW-DF2 relaxation of a slab in our DFT code, 8 runs (88 to 91 atoms): 61 to 399 s each on 16 vCPUs (AMD EPYC, Intel Xeon).", "rev-vdW-DF2 single point on a slab in our DFT code, with a search for lower electronic states, 4 runs (88 to 91 atoms): 57 to 430 s each on 16 vCPUs (AMD EPYC, Intel Xeon).", "a search for a fragment's poses with the learned potential PET-MAD (91 atoms): 518 s on 16 vCPUs (Intel Xeon).", "r²SCAN+rVV10 single point on a slab in our DFT code, with a search for lower electronic states, 2 runs (88 to 91 atoms): 213 to 493 s each on 16 vCPUs (AMD EPYC, Intel Xeon).", "optB88-vdW single point on a slab in our DFT code, with a search for lower electronic states, 2 runs (88 to 91 atoms): 52 to 77 s each on 16 vCPUs (Intel Xeon).", "RPBE single point on a slab in our DFT code, with a search for lower electronic states, 2 runs (88 to 91 atoms): 65 to 123 s each on 16 vCPUs (AMD EPYC, Intel Xeon).", "rev-vdW-DF2 force constants of an adsorbate by finite differences in our DFT code (91 atoms): 494 s on 16 vCPUs (Intel Xeon)."]}